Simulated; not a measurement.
{"formula": "Sc2GaAl2", "space_group": "P4/mbm", "property": "orbital make-up of the electronic states", "method": {"name": "r²SCAN, with Löwdin's projections of the states", "program": "our DFT code", "known_error": "In our tests on 61 crystals, our DFT code and VASP agreed within 0.05 eV on a centre and 1 point on a share nine times in ten, but another choice of orbitals often changes a share by 10 to 60% of itself, and typically moves a centre by 0.1 eV, or by 0.3 for an early metal's d and 0.7 for a metal's p."}, "notes": ["Our DFT code projects the states on free atoms' orbitals, made orthogonal by Löwdin's method, and our own script averages over energy, so counts and shares are approximate.", "A shell's centre is the mean energy of the middle 80% of its filled states, over all its element's atoms, and its marks are the means around their 10% and 90% points. Its count includes its share of the bonds, so a formally empty shell has one too.", "Energies are from the Fermi level, and states are counted down to −17 eV. A shell may have gaps between its marks, so its centre is a mean and needn't be a level. Weight in a distant band can pull a mark far out, and the centre too.", "Densities of states are of both spins, and are converged to about 5%, except beside narrow peaks and in dips. Those at the Fermi level are averaged over about 0.1 eV, so beside a steep edge they take in its tail.", "The rest of the states lies in shells that aren't named, such as most elements' outer s, or in no orbital, as between the atoms. Most metals' empty p shells aren't projected on, so their neighbours' counts and shares take in part of that weight.", "The d shell of Sc is wide enough to take in part of the neighbours' states, so its weight in the filled states and at the Fermi level can be too high."], "values": {"filled_shells": {"Sc 3d": {"electrons_per_atom": 1.9, "centre_eV": -1.48, "lower_mark_eV": -4.7, "upper_mark_eV": -0.3}, "Ga 4s": {"electrons_per_atom": 1.0, "centre_eV": -7.1, "lower_mark_eV": -9.1, "upper_mark_eV": -2.9}, "Ga 4p": {"electrons_per_atom": 2.6, "centre_eV": -3.03, "lower_mark_eV": -6.5, "upper_mark_eV": -0.9}, "Al 3p": {"electrons_per_atom": 2.4, "centre_eV": -2.93, "lower_mark_eV": -7.3, "upper_mark_eV": -0.9}}, "states_at_the_fermi_level_per_eV_per_atom": 0.49, "mean_states_per_eV_per_atom_in_ranges_from_the_fermi_level": {"−1.5 to 0 eV": 0.6, "−0.3 to 0 eV": 0.45, "0 to 0.3 eV": 0.4, "0 to 1.5 eV": 0.59}, "shares_at_the_fermi_level_percent": {"Sc 3d": 58, "Al 3p": 22, "Ga 4p": 7, "Ga 4s": 3, "the rest": 10}, "states_at_the_fermi_level_per_eV_per_atom_of_its_element": {"Sc 3d": 0.71, "Ga 4s": 0.065, "Ga 4p": 0.17, "Al 3p": 0.27}}, "structure": {"cell": {"a": 6.641, "c": 4.338}, "sites": [["Sc", "4g", 0.1662, 0.6662, 0], ["Ga", "2b", 0, 0, 0.5], ["Al", "4h", 0.3643, 0.8643, 0.5]], "relaxed_in": "r²SCAN", "starting_structure": "a calculated one from the Alexandria database"}, "ground_state": {"method": "r²SCAN", "program": "our DFT code", "energy_above_hull_meV_per_atom": 109, "magnetic_order": "none"}, "notes_on_the_results": {"notes": ["Within 1.5 eV of the Fermi level the density of states, per eV and atom and averaged over about 0.1 eV, is highest (1.08) at +1.40 eV. Within 1.5 eV of the Fermi level it is lowest (0.33) at +0.25 eV.", "The remaining notes are on the crystal's structure and ground state.", "Another structure of this formula, one from Alexandria in space group Amm2, lies 71 meV per atom below the crystal."]}, "run_times": {"this_property": ["Our DFT code, r²SCAN single point with density of states (10 atoms, 288 k-points, 1,500-point k-mesh for the density of states): 24 s on 16 vCPUs (Intel Xeon)."]}}